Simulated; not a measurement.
{"formula": "Ca2YMn3O9", "space_group": "Pnma", "property": "orbital make-up of the electronic states", "method": {"name": "r²SCAN+U (U = 1.7 eV on Mn), with Löwdin's projections of the states", "program": "our DFT code", "known_error": "In our tests on eleven compounds of Cr to Ni, VASP's U, which acts on other orbitals than our DFT code's, gave the d states 1 to 9 points more of the valence edge, in one made the lowest empty state another band's, and moved the d states' centre up by up to 0.4 eV and the anion's p down by up to 0.6 in the five where those were compared, while another choice of orbitals often changes a share by 10 to 60% of itself."}, "notes": ["Our DFT code projects the states on free atoms' orbitals, made orthogonal by Löwdin's method, and our own script averages over energy, so counts and shares are approximate.", "A shell's centre is the mean energy of the middle 80% of its filled states, over all its element's atoms, and its marks are the means around their 10% and 90% points. Its count includes its share of the bonds, so a formally empty shell has one too.", "What a shell has below the lowest energy that is counted, as in the 2s bands of N, O and F, is left out, so its count can be short.", "Energies are from the Fermi level, and states are counted down to −12 eV. A shell may have gaps between its marks, so its centre is a mean and needn't be a level. Weight in a distant band can pull a mark far out, and the centre too.", "The U lowers the filled states of the shell that it acts on and raises the empty ones, so these figures depend on its size.", "Densities of states are of both spins, and are converged to about 5%, except beside narrow peaks and in dips. Those at the Fermi level are averaged over about 0.1 eV, so beside a steep edge they take in its tail.", "The rest of the states lies in shells that aren't named, such as most elements' outer s, or in no orbital, as between the atoms. Most metals' empty p shells aren't projected on, so their neighbours' counts and shares take in part of that weight.", "The empty d shell of Ca is projected on for the shares, and not for the counts.", "The d shells of Ca and Y are wide enough to take in part of the neighbours' states, so their weight in the filled states and at the Fermi level can be too high.", "The remaining notes are on the crystal's structure and ground state.", "r²SCAN+U can choose the wrong magnetic order, or give one to a crystal that really has none."], "caution": "The crystal's structure or ground state is in some doubt; see the notes after the results.", "structure": {"cell": {"a": 16.201, "b": 7.474, "c": 5.282}, "sites": [["Ca", "4c", 0.0165, 0.25, 0.489], ["Ca", "4c", 0.1812, 0.25, 0.0139], ["Y", "4c", 0.3518, 0.25, 0.4929], ["Mn", "4a", 0, 0, 0], ["Mn", "8d", 0.1673, 0.0012, 0.5028], ["O", "4c", 0.1601, 0.25, 0.5817], ["O", "4c", 0.3248, 0.25, 0.915], ["O", "4c", 0.4937, 0.25, 0.5781], ["O", "8d", 0.0723, 0.5485, 0.7149], ["O", "8d", 0.0986, 0.0328, 0.2095], ["O", "8d", 0.2346, 0.5457, 0.8035]], "relaxed_in": "r²SCAN+U (U = 1.7 eV on Mn)", "starting_structure": "a calculated one from the Materials Project"}, "values": {"filled_shells": {"Y 4d": {"electrons_per_atom": 1.1, "centre_eV": -4.11, "lower_mark_eV": -6.3, "upper_mark_eV": -2.2}, "Mn 3d": {"electrons_per_atom": 4.8, "centre_eV": -4.78, "lower_mark_eV": -6.6, "upper_mark_eV": -1.8}, "O 2p": {"electrons_per_atom": 5.1, "centre_eV": -3.65, "lower_mark_eV": -6.1, "upper_mark_eV": -1.8}}, "states_at_the_fermi_level_per_eV_per_atom": 0.13, "mean_states_per_eV_per_atom_in_ranges_from_the_fermi_level": {"−1.5 to 0 eV": 0.048, "−0.3 to 0 eV": 0.12, "0 to 0.3 eV": 0.14, "0 to 1.5 eV": 0.11}, "shares_at_the_fermi_level_percent": {"Mn 3d": 54, "O 2p": 37, "Ca 3d": 1, "Y 4d": 1, "the rest": 8}, "states_at_the_fermi_level_per_eV_per_atom_of_its_element": {"Ca 3d": 0.006, "Y 4d": 0.012, "Mn 3d": 0.35, "O 2p": 0.079}}, "ground_state": {"method": "r²SCAN+U", "program": "our DFT code", "energy_above_hull_meV_per_atom": 0, "magnetic_order": "ferromagnetic", "kind_of_order_is_decided_in_this_method": false}, "notes_on_the_results": {"notes": ["Within 1.5 eV of the Fermi level the density of states, per eV and atom and averaged over about 0.1 eV, is highest (0.33) at the lower end of that range. Unaveraged, it is under 0.002, as in a gap or a very light band, from about −1.47 to −0.72 eV.", "The remaining notes are on the crystal's structure and ground state.", "The magnetic order is undecided, since the lowest states are too close to rank with confidence.", "The electrons with a U may settle in several states, and this is the lowest that a search found in this cell.", "The ground state's Fermi level lies about 0.7 eV above a gap of about 0.7 eV, with 4 electrons between them for every 60 atoms.", "The crystal comes out as a metal with its U, which suits insulators: a U favours moments, and an order of charges or orbitals that would open a gap can be missed."]}, "run_times": {"this_property": ["Our DFT code, r²SCAN+U single point with density of states, 2 runs (60 atoms, 105 k-points, 468-point k-mesh for the density of states, spin-polarised): 9.7 to 11 min each on 16 vCPUs (AMD EPYC).", "Of these, the runs added for the analysis of the shells (methods run: r²SCAN+U) used 2.6 vCPU-hours.", "Of these, the runs added for the analysis of the Fermi level (methods run: r²SCAN+U) used 3.0 vCPU-hours.", "A calculation may also rest on runs that weren't added for it."]}}